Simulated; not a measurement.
{"formula": "MnN2F2", "space_group": "C2/m", "property": "refractive index and optical absorption", "method": {"name": "r²SCAN+rVV10 by independent particles, moved to HSE06's gap, without excitons, local fields, phonons or spin–orbit coupling", "program": "dft", "known_error": "We have no test on magnets, and in our tests on 54 other crystals with direct gaps over 1.2 eV, it missed the refractive index measured below the gap by 3% on average."}, "notes": ["In a magnet one shift for all transitions is crude, and those within an ion's own shell, which colour many such crystals, are missing. Local fields would lower the index and the absorption most for light polarised perpendicular to its layers. In our tests on four layered semiconductors, that index less the one within the layers was 0.2 to 0.6 too high, so a large birefringence may be half the real one, and a small one many times too small or of the wrong sign.", "The onsets share the error of HSE06's gap. We have no test on such salts of divalent manganese, and in our tests on ten ionic halides without moments, to which it gave 4 to 6 eV, HSE06 was 1.1 to 2.6 eV narrower than the measured band gap.", "Coordinates of k are in the reciprocal axes of the conventional cell.", "The remaining notes are on the crystal's structure and ground state.", "Without a U, the gap in r²SCAN+rVV10 of a compound with moments on an open d shell can be several times too narrow.", "r²SCAN+rVV10 can choose the wrong magnetic order, or give one to a crystal that really has none."], "caution": "The crystal's structure or ground state is in some doubt; see the notes after the results.", "structure": {"cell": {"a": 5.784, "b": 3.336, "c": 7.535, "beta": 93.8}, "sites": [["Mn", "2a", 0, 0, 0], ["N", "4i", 0.0194, 0, 0.43], ["F", "4i", 0.3229, 0, 0.8776]], "relaxed_in": "r²SCAN+rVV10", "starting_structure": "a calculated one from the Alexandria database"}, "values": {"refractive_index_at_long_wavelengths": 1.46, "electronic_permittivity": 2.13, "refractive_index_at_589_nm": 1.47, "refractive_index_at_589_nm_by_polarisation": {"along b": 1.43, "at 19° from a": 1.43, "at 15° from c": 1.54}, "birefringence_at_long_wavelengths": 0.107, "birefringence_at_589_nm": 0.111, "abbe_number": 76, "onset_of_direct_absorption_at_1_per_μm_eV": 5.39, "onset_above_band_gap_eV": 0.35, "onset_of_direct_absorption_at_10_per_μm_eV": 9.34, "direct_absorption_at_589_nm_per_μm": 0, "efficiency_of_an_ideal_solar_cell_0.5_μm_thick_by_direct_absorption_percent": 0.0}, "ground_state": {"method": "r²SCAN+rVV10", "program": "dft", "energy_above_hull_meV_per_atom": 70, "magnetic_order": "ferromagnetic", "kind_of_order_is_decided_in_this_method": false}, "notes_on_the_results": {"notes": ["Every transition is moved up by 2.18 eV, which makes the least direct gap 5.26 eV, as in HSE06. The band gap in HSE06 is 5.03 eV, and without phonons nothing is absorbed between the two.", "The transition across r²SCAN+rVV10's least direct gap, at the zone-boundary point k = (0.5, 0.5, −0.5), is weak: its Kane energy 2|p|²/m is 0.07 eV, as a mean over polarisations. No transition at that point up to 3.0 eV higher has a mean Kane energy of 1 eV.", "Some polarisation reaches 1 per μm at 5.27 eV, and at 5.51 eV all of them do, a spread of 0.23 eV. The first polarisation lies along a and the last at 19° from c, 75° apart. In between, the strongest absorption falls back to 1.7 per μm, at 5.50 eV.", "Up to 12 eV, the mean ε₂, smoothed by 0.1 eV, has peaks of 0.25 at 6.0 eV and 1.5 at 10.6 eV.", "The remaining notes are on the crystal's structure and ground state.", "The magnetic order is undecided, since the lowest states are too close to rank with confidence."]}, "run_times": {"this_property": ["HSE06 single point with band energies (5 atoms, 108 k-points, bands at 4 k-points, spin-polarised): 16 s on 16 vCPUs (AMD EPYC).", "r²SCAN+rVV10 single point with independent-particle optics, 2 runs (5 atoms, 484 k-points, spin-polarised): 31 s (1 k-point for the optics, 14 empty bands) and 7.4 min (22 empty bands, k·p interpolation between the k-points) on 4 vCPUs (AMD EPYC).", "Together these used 36 vCPU-minutes."]}}